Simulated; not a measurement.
{"formula": "TlBH4", "space_group": "Imm2", "property": "refractive index and optical absorption", "method": {"name": "r²SCAN by independent particles, moved to HSE06's gap, without excitons, local fields, phonons or spin–orbit coupling", "program": "dft", "known_error": "In our tests on 54 crystals with direct gaps over 1.2 eV, it missed the refractive index measured below the gap by 3% on average, while Abbe numbers were about a quarter too high, and absorption near the edge was often only half the measured."}, "notes": ["If p, d or f levels of Tl form a band edge, spin–orbit coupling mixes them, which can shrink the spread between polarisations.", "The onsets share the error of HSE06's gap. In our tests on 56 compounds of Tl, Pb or Bi, HSE06 without spin–orbit coupling missed the measured gap by 0.5 eV on average, and was usually too wide.", "Coordinates of k are in the reciprocal axes of the conventional cell.", "The remaining notes are on the crystal's structure and ground state.", "The gap in r²SCAN is typically 20 to 30% too narrow, by our tests.", "With spin–orbit coupling a gap in r²SCAN is usually too narrow, so it needn't be nearer the real one than the gap without."], "caution": "Some of these results are doubtful; see the notes after them.", "structure": {"cell": {"a": 5.146, "b": 6.525, "c": 4.635}, "sites": [["Tl", "2a", 0, 0, 0], ["B", "2b", 0, 0.5, 0.1367], ["H", "4c", 0.3052, 0, 0.484], ["H", "4d", 0, 0.3486, 0.2946]], "relaxed_in": "r²SCAN", "starting_structure": "a calculated one from the Alexandria database"}, "values": {"refractive_index_at_long_wavelengths": 1.92, "electronic_permittivity": 3.68, "refractive_index_at_589_nm": 1.97, "refractive_index_at_589_nm_by_polarisation": {"along a": 2.0, "along b": 1.96, "along c": 1.96}, "birefringence_at_long_wavelengths": 0.038, "birefringence_at_589_nm": 0.044, "abbe_number": 23, "onset_of_direct_absorption_at_1_per_μm_eV": 4.88, "onset_above_band_gap_eV": 0.33, "onset_of_direct_absorption_at_10_per_μm_eV": 5.41, "direct_absorption_at_589_nm_per_μm": 0, "efficiency_of_an_ideal_solar_cell_0.5_μm_thick_by_direct_absorption_percent": 0.0}, "ground_state": {"method": "r²SCAN", "program": "dft", "energy_above_hull_meV_per_atom": 11, "magnetic_order": "none"}, "notes_on_the_results": {"notes": ["Every transition is moved up by 0.53 eV, which makes the least direct gap 4.81 eV, as in HSE06. The band gap in HSE06 is 4.55 eV, and without phonons nothing is absorbed between the two.", "The transition across r²SCAN's least direct gap, at the zone-boundary point k = (0.5, 0.5, 0), is allowed: its Kane energy 2|p|²/m is 1.04 eV, as a mean over polarisations (0.45 along a, 2.7 along b and 0.00 along c).", "Some polarisation reaches 1 per μm at 4.83 eV, and at 5.18 eV all of them do, a spread of 0.36 eV. By axis, it is first reached at 5.13 eV along a, 4.83 eV along b and 5.18 eV along c.", "Up to 12 eV, the mean ε₂, smoothed by 0.1 eV, has peaks of 8.7 at 6.3 eV and 2.2 at 10.5 eV.", "Spin–orbit coupling, which is left out, narrows the least direct gap by 0.38 eV, and may move the onsets by as much."]}, "run_times": {"this_property": ["HSE06 single point with band energies (6 atoms, 4×4×4 k-mesh, bands at 1 k-point): 5 s on 16 vCPUs (Intel Xeon).", "r²SCAN single point with independent-particle optics (6 atoms, 6×6×6 k-mesh, 28 bands, k·p interpolation between the k-points): 29 s on 4 vCPUs (Intel Xeon).", "r²SCAN single point with independent-particle optics (6 atoms, 6×6×6 k-mesh, 1 k-point for the optics, 11 empty bands): 12 s on 4 vCPUs (Intel Xeon).", "Together these used 4.1 vCPU-minutes."]}}